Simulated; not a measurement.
{"formula": "Sr5CaMg6", "space_group": "Immm", "property": "relaxed structure and formation energy", "method": {"name": "r²SCAN", "program": "dft", "known_error": "On alloys and other crystals with few anions or none in our tests, it missed measured formation enthalpies by 0.05 eV per atom and volumes by 1.5% on average. Its competing phases and elements may have used any of our builds. Put on one zero, their energies agreed within 0.13 meV per atom in nine of ten, but about one magnetic run in fifty ended in another state."}, "notes": ["A learned potential took the relaxation's first steps, and DFT finished it. No distortion of lower symmetry was looked for, except any that an order of spins or orbitals brings, so the crystal may be unstable against one.", "The hull is built from a list of measured and predicted phases of these elements, in the same method. Most of those were relaxed by a learned potential and then loosely by DFT, which in a few left the potential's cell as it was.", "The states at the Fermi level are averaged over about 0.1 eV.", "A label such as Sr1 counts that element's sites, in the structure's order.", "The formation energy is relative to fcc Sr (ferromagnetic in r²SCAN, unlike the real metal; the moments lower that metal by about 8 meV per Sr atom), fcc Ca and hcp Mg.", "Our list of phases has no other structure of this formula, so none was compared."], "values": {"formation_energy_eV_per_atom": -0.047, "energy_above_hull_meV_per_atom": 41, "cohesive_energy_eV_per_atom": 1.82, "band_gap_eV": 0.0, "states_at_fermi_level_per_eV_per_atom": 0.84, "unenhanced_sommerfeld_coefficient_mJ_per_K2_per_mol_of_atoms": 1.99, "density_g_per_cm3": 2.4, "volume_Å3_per_atom": 36.01, "magnetic_order": "none", "dimensions_of_bonding": 3, "is_polar": false, "nearest_neighbours_Å": {"Ca–Mg": 3.49, "Sr–Mg": 3.56}, "neighbours": {"Sr1": "8 Mg (4 at 3.59 and 4 at 3.70 Å), 4 Sr at 4.13 Å and 2 Ca at 4.17 Å", "Sr2": "8 Mg (4 at 3.56, 2 at 3.58 and 2 at 3.65 Å) and 4 Sr (2 at 4.12 and 2 at 4.17 Å)", "Sr3": "8 Mg (4 at 3.65, 2 at 3.66 and 2 at 3.67 Å) and 6 Sr (2 at 4.12, 2 at 4.13 and 2 at 4.17 Å)", "Ca": "8 Mg (4 at 3.49 and 4 at 3.51 Å) and 6 Sr (2 at 4.17 and 4 at 4.22 Å)", "Mg1": "2 Ca at 3.51 Å and 6 Sr (2 at 3.58, 2 at 3.67 and 2 at 3.70 Å)", "Mg2": "1 Ca at 3.49 Å and 7 Sr at 3.56 to 3.66 Å"}, "shortest_distances_of_other_pairs_Å": {"Mg–Mg": 3.84}, "lowest_mixture_of_other_formulas": [{"formula": "SrMg2", "space_group": "P6_3/mmc", "share_of_atoms": 0.5, "formation_energy_eV_per_atom": -0.111, "structure_is_from": "the Materials Project"}, {"formula": "CaMg2", "space_group": "P6_3/mmc", "share_of_atoms": 0.25, "formation_energy_eV_per_atom": -0.131, "structure_is_from": "the Materials Project"}, {"formula": "Sr", "share_of_atoms": 0.25}], "energy_above_that_mixture_meV_per_atom": 41}, "structure": {"cell": {"a": 5.874, "b": 8.345, "c": 17.628}, "sites": [["Sr", "2a", 0, 0, 0], ["Sr", "4i", 0, 0, 0.3284], ["Sr", "4j", 0.5, 0, 0.1644], ["Ca", "2d", 0.5, 0, 0.5], ["Mg", "4h", 0, 0.2299, 0.5], ["Mg", "8l", 0, 0.2602, 0.162]], "relaxed_in": "r²SCAN", "before_relaxation": {"source": "a calculated one from the Alexandria database", "space_group": "Immm", "cell": {"a": 5.941, "b": 8.092, "c": 17.8}, "sites": [["Sr", "2a", 0, 0, 0], ["Sr", "4i", 0, 0, 0.3292], ["Sr", "4j", 0.5, 0, 0.1646], ["Ca", "2d", 0.5, 0, 0.5], ["Mg", "4h", 0, 0.2313, 0.5], ["Mg", "8l", 0, 0.2591, 0.1625]]}}, "notes_on_the_results": {"notes": ["The relaxed crystal is itself among the listed phases, one from Alexandria.", "No lower state came from starting with parallel or opposed spins."]}, "run_times": {"relaxation_and_ground_state": ["The learned potential PET-MAD, first guess at the structure, which DFT may not use (12 atoms): 16 s on 4 vCPUs (AMD EPYC).", "r²SCAN single point, 7 runs (12 atoms): from 17 s (72 k-points, light settings) to 41 s (24 k-points, spin-polarised) on 4 vCPUs, summing to 3.6 min.", "r²SCAN single point, 2 runs (24 atoms, 36 k-points, spin-polarised, light settings): 18 s each on 16 vCPUs (AMD EPYC).", "r²SCAN relaxation, 2 runs (12 atoms, 5 steps): 10 s (120 k-points) and 17 s (192 k-points) on 16 vCPUs (AMD EPYC).", "r²SCAN single point with band energies (12 atoms, 120 k-points, bands at 108 k-points): 18 s on 16 vCPUs (AMD EPYC).", "Together these used 37 vCPU-minutes."]}}